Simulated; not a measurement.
{"formula": "Li2Sn", "space_group": "Cmcm", "property": "relaxed structure and formation energy", "method": {"name": "r²SCAN", "program": "dft", "known_error": "On alloys and other crystals with few anions or none in our tests, it missed measured formation enthalpies by 0.05 eV per atom and volumes by 1.5% on average. Its competing phases and elements may have used any of our builds. Put on one zero, their energies agreed within 0.13 meV per atom in nine of ten, but about one magnetic run in fifty ended in another state."}, "notes": ["A learned potential took the relaxation's first steps, and DFT finished it. No distortion of lower symmetry was looked for, except any that an order of spins or orbitals brings, so the crystal may be unstable against one.", "The values with spin–orbit coupling rest on a further run, with no atom moved. All the others leave it out.", "The hull is built from a list of measured and predicted phases of these elements, in the same method. Most of those were relaxed by a learned potential and then loosely by DFT, which in a few left the potential's cell as it was.", "The states at the Fermi level are averaged over about 0.1 eV.", "The formation energy is relative to bcc Li and grey Sn.", "r²SCAN puts grey tin, the reference for Sn, about 0.1 eV per atom too far below white tin, the metal (against the real difference in Mehl et al., arXiv:2010.07168). So a metal's formation energy can be about 0.1 eV too high for each Sn atom, as our fit to measured intermetallics also finds, with a wide scatter. That changes its energy above the hull only where elemental Sn is a competing phase."], "structure": {"cell": {"a": 9.019, "b": 5.079, "c": 4.884}, "sites": [["Li", "8g", 0.17, 0.1865, 0.25], ["Sn", "4c", 0, 0.6938, 0.25]], "relaxed_in": "r²SCAN", "before_relaxation": {"source": "a calculated one from the Open Quantum Materials Database", "space_group": "Cmcm", "cell": {"a": 8.953, "b": 4.98, "c": 4.879}, "sites": [["Li", "8g", 0.1706, 0.1944, 0.25], ["Sn", "4c", 0, 0.7013, 0.25]]}}, "values": {"formation_energy_eV_per_atom": -0.408, "energy_above_hull_meV_per_atom": 6, "cohesive_energy_eV_per_atom": 2.55, "band_gap_eV": 0.0, "states_at_fermi_level_per_eV_per_atom": 0.16, "unenhanced_sommerfeld_coefficient_mJ_per_K2_per_mol_of_atoms": 0.37, "density_g_per_cm3": 3.94, "volume_Å3_per_atom": 18.64, "magnetic_order": "none", "formation_energy_with_spin_orbit_eV_per_atom": -0.408, "band_gap_with_spin_orbit_eV": 0.0, "states_at_fermi_level_with_spin_orbit_per_eV_per_atom": 0.16, "dimensions_of_bonding": 3, "is_polar": false, "nearest_neighbours_Å": {"Li–Li": 2.91, "Li–Sn": 2.93}, "neighbours": {"Li": "7 Li at 2.91 to 3.09 Å and 5 Sn at 2.93 to 3.00 Å [anticuboctahedron]", "Sn": "10 Li at 2.93 to 3.00 Å and 2 Sn at 3.14 Å [anticuboctahedron]"}, "lowest_mixture_of_other_formulas": [{"formula": "Li7Sn3", "space_group": "P2_1/m", "share_of_atoms": 0.833, "formation_energy_eV_per_atom": -0.431, "structure_is_from": "the Materials Project"}, {"formula": "LiSn", "space_group": "I4_1/amd", "share_of_atoms": 0.167, "formation_energy_eV_per_atom": -0.329, "structure_is_from": "the Materials Project"}], "energy_above_that_mixture_meV_per_atom": 6}, "notes_on_the_results": {"notes": ["Another structure of this formula, one built by analogy with a form of Li₂Si, in space group R-3m, lies 42 meV per atom above the crystal.", "The relaxed crystal is itself among the listed phases, one from OQMD.", "No moments survive from a start with parallel spins.", "Its electrons could fill whole bands, but these overlap the next by at least 0.78 eV."]}, "run_times": {"relaxation_and_ground_state": ["The learned potential PET-MAD, first guess at the structure, which DFT may not use (6 atoms): 14 s on 4 vCPUs (AMD EPYC).", "r²SCAN single point, 3 runs (6 atoms): from 4 s (300 k-points, spin-polarised, light settings) to 8 s (96 k-points, spin-polarised) on 4 vCPUs, summing to 18 s.", "r²SCAN single point (6 atoms, 800 k-points): 4 s on 16 vCPUs (Intel Xeon).", "r²SCAN relaxation (6 atoms, 360 k-points, 6 steps): 10 s on 4 vCPUs (Intel Xeon Platinum 8375C).", "r²SCAN single point with band energies (6 atoms, 448 k-points, bands at 324 k-points): 33 s on 4 vCPUs (AMD EPYC 7R43).", "r²SCAN single point with density of states (6 atoms, 216 k-points, 1,728-point k-mesh for the density of states): 11 s on 4 vCPUs (Intel Xeon Platinum 8488C).", "r²SCAN+SOC single point with density of states (6 atoms, 216 k-points, 1,728-point k-mesh for the density of states): 22 s on 16 vCPUs (Intel Xeon).", "Together these used 13 vCPU-minutes."]}}